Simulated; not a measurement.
{"formula": "AgGaAl4S8", "space_group": "P-42m", "property": "refractive index and optical absorption", "method": {"name": "r²SCAN by independent particles, moved to HSE06's gap, without excitons, local fields, phonons or spin–orbit coupling", "program": "dft", "known_error": "In our tests on 54 crystals with direct gaps over 1.2 eV, it missed the refractive index measured below the gap by 3% on average, while Abbe numbers were about a quarter too high, and absorption near the edge was often only half the measured."}, "notes": ["The onsets share the error of HSE06's gap. In our tests on 80 compounds of Cu or Ag, HSE06 missed the measured gap by 0.35 eV on average, and was usually too narrow.", "The remaining notes are on the crystal's structure and ground state.", "r²SCAN puts Cu's and Ag's filled d levels too high, so such a compound's gap is typically 0.6 to 1.1 eV too narrow, and can close."], "structure": {"cell": {"a": 5.198, "c": 11.248}, "sites": [["Ag", "1a", 0, 0, 0], ["Ga", "1b", 0.5, 0.5, 0.5], ["Al", "4m", 0, 0.5, 0.2605], ["S", "4n", 0.2408, 0.2408, 0.387], ["S", "4n", 0.2596, 0.2596, 0.8502]], "relaxed_in": "r²SCAN", "starting_structure": "a calculated one, made by putting other elements into a structure from the Materials Project or the Crystallography Open Database and relaxing it with the learned potential PET-OMat"}, "values": {"refractive_index_at_long_wavelengths": 2.2, "electronic_permittivity": 4.85, "refractive_index_at_589_nm": 2.28, "refractive_index_at_589_nm_by_polarisation": {"across c": 2.26, "along c": 2.31}, "birefringence_at_long_wavelengths": 0.042, "birefringence_at_589_nm": 0.049, "abbe_number": 21, "onset_of_direct_absorption_at_1_per_μm_eV": 3.37, "onset_above_band_gap_eV": 0.37, "onset_of_direct_absorption_at_10_per_μm_eV": 4.71, "direct_absorption_at_589_nm_per_μm": 0, "efficiency_of_an_ideal_solar_cell_0.5_μm_thick_by_direct_absorption_percent": 1.5}, "ground_state": {"method": "r²SCAN", "program": "dft", "energy_above_hull_meV_per_atom": 16, "magnetic_order": "none"}, "notes_on_the_results": {"notes": ["Every transition is moved up by 0.74 eV, which makes the least direct gap 3.24 eV, as in HSE06. The band gap in HSE06 is 3.01 eV, and without phonons nothing is absorbed between the two.", "The transition across r²SCAN's least direct gap, at M, is weak: its Kane energy 2|p|²/m is 0.14 eV, as a mean over polarisations (0.21 across c and 0.00 along c). That is summed over the 2 transitions within about 0.03 eV of the lowest. The first transition at that point whose mean Kane energy is 1 eV or more lies 1.52 eV higher.", "Some polarisation reaches 1 per μm at 3.35 eV, and at 3.59 eV all of them do, a spread of 0.24 eV. By axis, it is first reached at 3.35 eV across c and 3.59 eV along c.", "Up to 10 eV, the mean ε₂, smoothed, has peaks of 4.4 at 5.4 eV and 11 at 7.4 eV.", "Sunlight (AM1.5G) offers 1.8 mA/cm² above the band gap of 3.01 eV, of which a film 500 nm thick on a mirror, with no reflection at its front, absorbs 0.6. With only the radiative loss of a perfect absorber with that gap, a film's efficiency would be 1.5%."]}, "run_times": {"this_property": ["HSE06 single point (14 atoms, 36 k-points): 41 s on 16 vCPUs (AMD EPYC).", "r²SCAN single point with independent-particle optics, 2 runs (14 atoms, 64 k-points): 25 s (1 k-point for the optics, 24 empty bands) and 3.2 min (58 empty bands) on 4 vCPUs (AMD EPYC).", "Together these used 25 vCPU-minutes."]}}